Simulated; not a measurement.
{"material": "amorphous Hf₇₃Al₂₇ oxynitride with 40% N", "nominal_atomic_percent": {"Al": 10.57, "Hf": 28.58, "N": 24.34, "O": 36.51}, "how_its_cells_were_made": "The learned potential PET-MAD-S 1.6 cooled 6 melts of about 101 atoms (starting temperature 4400 to 4500 K) at 96 to 290 K/ps, with its pressure corrected to DFT's, to 45% of their starting temperature, and then to 300 K in a few ps. VASP, in r²SCAN+rVV10 without spin, then relaxed each glass's atoms and volume at 0 K. Springs kept the hot anions from pairing. So fast a quench leaves more disorder than a real glass has, and the composition may really crystallise or unmix.", "cell": "Number 1 of 6. One cell's values scatter about the glass's.", "atoms_in_the_cell": {"Al": 11, "Hf": 29, "N": 25, "O": 37}, "structure": {"method": "A learned potential's quench, last relaxed in r²SCAN+rVV10 by our DFT code.", "cubic_cell_side_angstrom": 10.77, "positions_angstrom": {"Al": [[9.93, 0.91, 9.33], [3.43, 7.52, 5.37], [9.14, 3.46, 7.97], [10.17, 9.68, 5.24], [0.85, 3.93, 9.42], [7.74, 10.57, 3.0], [6.98, 5.68, 2.43], [7.8, 9.84, 7.09], [1.82, 6.09, 0.44], [8.11, 7.74, 4.36], [5.15, 5.07, 8.38]], "Hf": [[6.15, 2.55, 2.93], [2.15, 9.08, 0.14], [5.61, 8.87, 2.09], [1.54, 4.77, 5.8], [9.69, 6.5, 10.76], [10.77, 8.93, 8.67], [10.14, 10.27, 1.1], [2.1, 10.09, 6.42], [7.7, 8.85, 9.81], [4.99, 10.77, 5.25], [0.57, 7.32, 3.41], [7.85, 1.72, 5.7], [2.3, 6.68, 8.43], [4.4, 9.27, 8.55], [10.63, 1.67, 3.75], [8.28, 5.99, 8.1], [3.65, 3.62, 0.24], [0.79, 4.23, 2.3], [8.94, 3.45, 0.7], [9.06, 4.47, 4.54], [2.33, 1.01, 9.09], [5.11, 0.55, 0.35], [2.88, 2.44, 4.3], [4.03, 5.75, 3.09], [5.79, 7.45, 6.62], [5.46, 4.37, 5.36], [2.58, 9.87, 3.24], [5.7, 1.74, 8.18], [5.21, 6.86, 10.61]], "N": [[0.14, 4.54, 0.27], [4.44, 6.86, 8.42], [1.56, 2.3, 2.74], [9.44, 0.28, 2.86], [9.71, 3.37, 2.75], [8.97, 10.23, 8.57], [0.67, 10.59, 10.0], [4.22, 8.95, 6.35], [2.33, 8.88, 8.39], [9.02, 8.64, 0.59], [0.39, 5.39, 4.21], [1.05, 9.35, 1.88], [7.99, 6.04, 3.92], [3.31, 4.49, 4.73], [2.78, 4.9, 1.67], [5.58, 4.49, 3.06], [9.27, 7.52, 8.84], [2.49, 7.88, 3.85], [0.89, 7.37, 9.99], [3.08, 0.4, 4.87], [8.81, 4.62, 9.41], [5.59, 6.84, 1.89], [5.59, 8.91, 10.63], [4.95, 6.52, 5.04], [7.24, 3.4, 4.75]], "O": [[4.9, 3.59, 7.42], [3.2, 7.35, 0.43], [2.0, 2.7, 10.07], [6.53, 0.0, 1.7], [1.39, 2.79, 5.5], [3.75, 9.94, 1.57], [6.44, 5.53, 7.15], [0.78, 10.51, 4.6], [4.38, 2.06, 9.76], [4.5, 2.15, 1.63], [9.41, 1.44, 0.16], [7.65, 8.16, 6.04], [6.4, 0.54, 9.59], [7.31, 8.88, 3.29], [7.17, 2.8, 1.29], [9.22, 4.74, 6.67], [2.56, 5.13, 9.83], [4.08, 0.48, 7.67], [1.4, 0.8, 7.41], [4.9, 2.27, 4.82], [6.78, 0.77, 4.12], [10.46, 2.52, 8.65], [0.27, 9.04, 6.64], [8.76, 10.54, 5.74], [6.99, 6.8, 9.64], [3.51, 10.46, 10.06], [5.15, 4.71, 10.12], [4.74, 9.5, 3.78], [2.25, 6.68, 6.4], [7.68, 2.48, 7.63], [6.45, 8.98, 8.01], [1.13, 4.85, 7.86], [8.26, 5.45, 1.19], [9.8, 8.26, 4.3], [6.49, 0.41, 6.72], [0.46, 6.53, 1.66], [9.66, 2.39, 5.38]]}}, "density": {"method": "The volume that VASP's r²SCAN+rVV10 gave after the learned potential's quench.", "known_error": "It was 4% from the measured density (root mean square) in 45 oxide glasses and dense films.", "g_per_cm3": 8.53}, "thermal_conductivity": {"method": "Calculated by the harmonic theory of Allen and Feldman, in r²SCAN+rVV10 without spin, by our plane-wave PAW DFT code. That relaxed the cell's atoms again at its volume, to 0.003 eV/Å, and found its force constants by perturbation theory, at 500 eV and Γ. They were interpolated to 4×4×4 wavevectors, with the long-ranged forces of the Born charges. A mode's diffusivity sums its couplings to the others by the heat flux, and we gave that sum's delta function a Gaussian's standard deviation of 1.2 meV, which is four spacings of the lower half of the modes. The modes have Bose–Einstein statistics, and the structure is frozen at every temperature. Anharmonicity, the long free paths of sound waves, any electrons' heat and a film's interfaces are left out.", "known_error": "It usually reads low, and it failed its check on films. For about 55 bulk oxide glasses at room temperature, it gave a median 0.8 of the measured value, and 0.65 to 1.1 for eight in ten. About a quarter of those were measured as diffusivities, which we multiplied by our own heat capacities. For 19 oxide and nitride films the median was 0.8 too, but that range was 0.5 to 1.6, and it predicted the changes between one laboratory's films no better than assuming none. In–Zn and In–Ga–Zn oxides read 0.45 to 0.75, and no oxide of Hf or Zr could be checked. Other temperatures are nearly unchecked, and the cold values can be much lower still, as Si₃N₄'s was at 100 K.", "at_300_k_w_per_m_k": 0.744, "along_x_y_and_z_at_300_k_w_per_m_k": [0.764, 0.723, 0.744], "by_temperature_w_per_m_k": {"100 K": 0.346, "150 K": 0.482, "200 K": 0.594, "250 K": 0.68, "300 K": 0.744, "400 K": 0.827, "500 K": 0.875, "600 K": 0.904}}, "dielectric_response": {"method": "Perturbation theory in r²SCAN+rVV10 by our DFT code, on a shifted 2×2×2 mesh, with the ions' part from the harmonic modes at Γ. One soft mode can dominate that part in a cell.", "known_error": "These weren't themselves checked against measurements. In 356 oxide cells both constants were a median 2% above those of a method in VASP, whose static constant erred by about 25% against measured oxides. That one was 1.6 to 1.8 times too high for five of nine films with much La or Zr, and only 0.4 to 0.6 of the four highest measured constants, those of Nb₂O₅, SrTa₂O₆, LaLuO₃ and a bismuth borate.", "electronic_dielectric_constant": 5.18, "static_dielectric_constant": 20.9, "mean_born_charges_e": {"Al": 3.0, "Hf": 4.67, "N": -3.05, "O": -2.49}}, "notes_on_the_results": {"remarks": ["1 of the 6 melts showed Bragg peaks at first, and ended amorphous only when cooled again, faster."]}, "run_times": ["r²SCAN+rVV10 relaxation, perturbation theory with a field and Allen–Feldman sums in our DFT code (102 atoms): 758 s on 16 vCPUs (AMD EPYC)."]}